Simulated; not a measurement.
{"formula": "Ca2Mg4Zn3", "space_group": "C2/m", "property": "plasma frequency and Fermi velocity", "method": {"name": "r²SCAN", "program": "The DFT code and BoltzTraP2 26.3.1", "known_error": "In our tests on 28 metals, its plasma frequencies missed the measured ones by 13% in the median and were mostly too high, most of all in the magnets Fe and FeSn, at 1.7 and 2.6 times the measured."}, "notes": ["BoltzTraP2 interpolated the bands from 6582 irreducible k-points. The sums over the Fermi surface are at 300 K, without spin–orbit coupling. The plasma frequency is Drude's, unscreened. All electrons are taken to have one mean free path λ, which isn't calculated. Correlations that make electrons heavier are left out."], "structure": {"cell": {"a": 14.244, "b": 4.908, "c": 6.803, "beta": 119.43}, "sites": [["Ca", "4i", 0.3401, 0, 0.7125], ["Mg", "4i", 0.178, 0, 0.9513], ["Mg", "4i", 0.4166, 0, 0.2798], ["Zn", "2a", 0, 0, 0], ["Zn", "4i", 0.0661, 0, 0.4233]], "relaxed_in": "r²SCAN", "starting_structure": "a calculated one from the Alexandria database"}, "values": {"plasma_frequency_eV": 4.31, "rms_fermi_velocity_1e5_m_per_s": 6.5, "resistivity_times_mean_free_path_1e-16_ohm_m2": 18.2, "lowest_plasma_frequency_eV": 2.85, "highest_plasma_frequency_eV": 4.9, "resistivity_times_mean_free_path_along_best_axis_1e-16_ohm_m2": 14.4, "resistivity_times_mean_free_path_along_worst_axis_1e-16_ohm_m2": 35.9}, "ground_state": {"method": "r²SCAN", "program": "dft", "energy_above_hull_meV_per_atom": 101, "magnetic_order": "none"}, "notes_on_the_results": {"notes": ["The plasma frequency is 4.90 eV along b, 4.85 at 6° from c and 2.85 at 6° from the normal to the bc plane, with a root mean square of 4.31. On their own k-mesh, these sums have 0.39 states per eV and atom at the Fermi level.", "The resistivity times λ is 14.4 × 10⁻¹⁶ Ω m² along b, 14.9 at 7° from c and 35.9 at 7° from the normal to the bc plane, with a harmonic mean of 18.2."]}, "run_times": {"this_property": ["r²SCAN single point with band energies, 11 runs (9 atoms, 240 k-points): from 7 s (bands at 296 k-points) to 59 s (bands at 2,194 k-points) on 16 vCPUs, summing to 4.7 min.", "BoltzTraP2, band interpolation and Boltzmann transport, 4 runs (9 atoms): from 8 s (6 bands, 112 irreducible k-points) to 48 s (7 bands, 2,240 irreducible k-points) on 4 vCPUs (AMD EPYC), summing to 78 s.", "BoltzTraP2, band interpolation and Boltzmann transport (9 atoms, 7 bands, 6,582 irreducible k-points): 97 s on 32 vCPUs (AMD EPYC).", "Together these used 2.2 vCPU-hours."]}}